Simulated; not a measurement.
{"title": "Ligand's swap with surface hydrogen, on Si(100)-(2×1), with one H on each dimer atom: MoCl₅ swaps Cl for the hydrogen of Si–H", "sort": "ligand's swap with surface hydrogen", "process": "Steps of this sort occur in area-selective deposition. These molecules and this surface are one of many combinations that were calculated for comparison, and need not be a working process.", "equation": "Si–H* + MoCl₅ → Si–Cl* + MoHCl₄", "notation": "A star marks what is bound to the surface.", "surface": "Si(100)-(2×1), with one H on each dimer atom", "molecules": ["MoCl₅, molybdenum pentachloride"], "series": [{"series": "on Si(100)-(2×1), with one H on each dimer atom: MCl₅ swaps Cl for the hydrogen of Si–H", "what_changes": "the central atom M", "here": "Mo"}, {"series": "on Si(100)-(2×1), with one H on each dimer atom: a precursor of Mo swaps Cl for the hydrogen of Si–H", "what_changes": "the rest of the precursor", "here": "MoCl₅"}], "method": {"slab": "The slab was cut from the bulk crystal, with 7 atomic layers and an H-capped back. The lowest 2 layers and their H are held. The cell has r²SCAN+rVV10's own lattice constants. This is the flat monohydride, whereas a wafer that was last cleaned in HF is rougher and richer in H. For this record DFT relaxed all but the 32 held atoms of the slab's 80 (Si₅₆H₂₄), in a periodic cell of 10.87 by 10.87 Å at 90° (1.18 nm²) that is 27.5 Å high.", "dft": "Plane-wave PAW DFT in our DFT code, with a cutoff of 510 eV (around which the plane waves fade out), a 2×2 mesh of k-points shifted from Γ by 0.5 and 0.5 of a step, Gaussian smearing of 0.01 eV and a dipole correction. Each gas is one molecule in a box, at the same cutoff. Structures were converged on r²SCAN+rVV10's own forces, to 0.03 eV/Å unless a doubt says otherwise, by our optimiser, in which a learned potential only chooses the next point. Each energy is then a single point with a search for lower electronic states, magnetic ones included. The values in HSE06-D3(BJ), rev-vdW-DF2 and RPBE are such single points on r²SCAN+rVV10's structures, and not those methods' own minima or saddles. RPBE has no dispersion term, so can put a state that dispersion binds, as it does a large adsorbed molecule, far too high.", "search": "Paths were searched with the potential PET-MAD (PET-MAD-S 1.6, learned from r²SCAN without spin), with D3(BJ) added. From 2 choices of reacting atoms it relaxed 208 poses with the bonds half made, tried to climb from 21 of them to saddles, and drove the bonds from 20 other starts, and found 28 paths, repeats included. A second learned potential made 135 further searches for saddles and relaxed 200 poses of the adsorbed gas. 7 of the lowest paths were then tried in DFT. The record gives one that runs downhill from the gas if there is one, and otherwise the lowest, preferring those without side reactions. Each saddle has a negative curvature in DFT, and was followed down on both sides. A lower path, or another reaction altogether, may exist. Any barrier between the gas and the path's start wasn't searched for in DFT.", "clusters": "A value “on a cluster” is the slab's in HSE06-D3(BJ), plus the named method's less HSE06-D3(BJ)'s on H10Cl5MoSi4, which is cut from each structure around the reacting atoms, with H on its 8 cut bonds. A gas is its own cluster. Those runs are our DFT code's, all-electron and scalar-relativistic, with the functionals in x2c-TZVPPall with added diffuse functions, and with no counterpoise correction. CCSD(T) is on restricted Hartree–Fock orbitals, with a frozen core and frozen natural orbitals, in x2c-TZVPPall, and MP2 adds the step to x2c-QZVPPall with diffuse functions, without extrapolating. Whatever the cluster leaves out, such as most of a molecule's binding by dispersion, stays the hybrid's. As a test of the cut, the change from r²SCAN+rVV10 to HSE06-D3(BJ) in the barrier differs by 0.01 eV between cluster and slab, or 2% of that value.", "zero_point_terms": "They are harmonic, from the vibrations of 12 atoms at and around the reacting bonds, with all the others held. Each is for r²SCAN+rVV10's own states, and needn't suit a method whose value is between others."}, "known_errors": ["This sort of step hasn't been checked against measurements. Where 17 of our saddles' energies from the gas were set against experiments, mostly for small molecules on silicon and metals, r²SCAN+rVV10 was off by 0.38 eV on average (70% of their mean size), and too low in 16. On the same structures the error was 0.30 eV (55%) in rev-vdW-DF2, 0.28 eV (51%) in RPBE.", "In 97 random steps of this kind, searched with one potential, a second search with twice the tries found a path more than 0.1 eV lower, or one with no barrier, in 16, where barriers averaged 0.9 eV. Three slower ones hadn't ended, and neither search can find a mechanism that wasn't among its routes.", "On our structures, mostly of non-metals, VASP's single points repeated 133 of r²SCAN+rVV10's barriers to 0.008 eV on average (1% of their mean size), and 159 reaction energies to 0.012 eV (1%). A finer k-mesh moved such values by under 0.01 eV on average (under 1%), and by 0.17 eV at most.", "Energies are electronic ones, extrapolated to no smearing, with no zero-point, thermal or entropy terms and no spin–orbit coupling. They hold for this slab and coverage, and the slab's size wasn't varied for this case."], "reacting_bonds": {"site_and_mechanism": "at a SiH bonded to three Si", "bonds_to_form": ["Si55–Cl82", "Mo81–H79"], "bonds_to_break": ["Si55–H79"], "bonds_free_to_break_or_stay": ["Mo81–Cl82"]}, "outcome": "One saddle was found on the path.", "values": [{"quantity": "barrier", "definition": "The energy of the saddle less that of the path's start.", "eV": {"r²SCAN+rVV10": 0.69, "CCSD(T) on a cluster": 0.79, "HSE06-D3(BJ)": 0.7, "rev-vdW-DF2": 0.64, "RPBE": 0.6, "ωB97M-V on a cluster": 0.75}, "agreement": "The slab's 3 methods with dispersion span 0.06 eV, or 9% of r²SCAN+rVV10's value.", "zero_point_term_to_add_eV": {"r²SCAN+rVV10": -0.01}}, {"quantity": "saddle's energy from the gas", "definition": "The energy of the saddle less that of the reactants apart. It's negative where the saddle lies below the gas's level.", "eV": {"r²SCAN+rVV10": -0.05, "CCSD(T) on a cluster": -0.17, "HSE06-D3(BJ)": -0.3, "rev-vdW-DF2": -0.08, "RPBE": 1.1, "ωB97M-V on a cluster": -0.16}, "agreement": "The slab's 3 methods with dispersion agree on the sign, and span 0.25 eV. RPBE, without dispersion, has the opposite sign to r²SCAN+rVV10.", "zero_point_term_to_add_eV": {"r²SCAN+rVV10": -0.01}}, {"quantity": "reverse barrier", "definition": "The energy of the saddle less that of the path's end.", "eV": {"r²SCAN+rVV10": 0.56, "CCSD(T) on a cluster": 0.77, "HSE06-D3(BJ)": 0.65, "rev-vdW-DF2": 0.45, "RPBE": 0.91, "ωB97M-V on a cluster": 0.87}, "agreement": "The slab's 3 methods with dispersion span 0.20 eV, or 36% of r²SCAN+rVV10's value.", "zero_point_term_to_add_eV": {"r²SCAN+rVV10": -0.05}}, {"quantity": "largest rise", "definition": "Each method's own largest rise from one state to a later one, between the reactants and the products, among the states that it calculated. In r²SCAN+rVV10 it's from the path's start to the saddle.", "eV": {"r²SCAN+rVV10": 0.69, "CCSD(T) on a cluster": 0.79, "HSE06-D3(BJ)": 0.7, "rev-vdW-DF2": 0.64, "RPBE": 1.1, "ωB97M-V on a cluster": 0.75}, "agreement": "The slab's 3 methods with dispersion span 0.06 eV, or 9% of r²SCAN+rVV10's value.", "zero_point_term_to_add_eV": {"r²SCAN+rVV10": -0.01}}, {"quantity": "adsorption energy", "definition": "The energy of the path's start less that of the reactants apart. It's negative where the gas binds, before it reacts. Only places near the reacting sites were searched.", "eV": {"r²SCAN+rVV10": -0.74, "CCSD(T) on a cluster": -0.96, "HSE06-D3(BJ)": -1.0, "rev-vdW-DF2": -0.72, "RPBE": 0.5, "ωB97M-V on a cluster": -0.92}, "agreement": "The slab's 3 methods with dispersion agree on the sign, and span 0.28 eV, or 38% of r²SCAN+rVV10's value. RPBE, without dispersion, has the opposite sign to r²SCAN+rVV10.", "zero_point_term_to_add_eV": {"r²SCAN+rVV10": 0.0}}, {"quantity": "reaction energy", "definition": "The energy of the products apart less that of the reactants apart. It's negative where the step releases energy. The surface after was relaxed from this path's end, and may not be in its lowest form.", "eV": {"r²SCAN+rVV10": -0.17, "CCSD(T) on a cluster": -0.39, "HSE06-D3(BJ)": -0.37, "rev-vdW-DF2": -0.14, "RPBE": -0.16, "ωB97M-V on a cluster": -0.49}, "agreement": "The slab's 3 methods with dispersion agree on the sign, and span 0.23 eV, or 135% of r²SCAN+rVV10's value. RPBE, without dispersion, has the same sign as r²SCAN+rVV10.", "zero_point_term_to_add_eV": {"r²SCAN+rVV10": 0.0}}, {"quantity": "reaction energy before anything leaves", "definition": "The energy of the path's end less that of the reactants apart.", "eV": {"r²SCAN+rVV10": -0.61, "CCSD(T) on a cluster": -0.94, "HSE06-D3(BJ)": -0.95, "rev-vdW-DF2": -0.53, "RPBE": 0.2, "ωB97M-V on a cluster": -1.04}, "agreement": "The slab's 3 methods with dispersion agree on the sign, and span 0.42 eV, or 69% of r²SCAN+rVV10's value. RPBE, without dispersion, has the opposite sign to r²SCAN+rVV10.", "zero_point_term_to_add_eV": {"r²SCAN+rVV10": 0.03}}, {"quantity": "desorption energy of what leaves", "definition": "The energy of the products apart less that of the path's end. It includes the surface's relaxation afterwards, and no barrier to it was searched for.", "eV": {"r²SCAN+rVV10": 0.44, "CCSD(T) on a cluster": 0.56, "HSE06-D3(BJ)": 0.58, "rev-vdW-DF2": 0.39, "RPBE": -0.35, "ωB97M-V on a cluster": 0.55}, "agreement": "The slab's 3 methods with dispersion agree on the sign, and span 0.19 eV, or 43% of r²SCAN+rVV10's value. RPBE, without dispersion, has the opposite sign to r²SCAN+rVV10.", "zero_point_term_to_add_eV": {"r²SCAN+rVV10": -0.03}}], "rate_constants": {"about": "log₁₀ of rates in s⁻¹ over one saddle at one site, by harmonic transition-state theory. Each takes its method's energies, and r²SCAN+rVV10's quantum vibrations of the atoms that the zero-point terms cover, with those under 50 cm⁻¹ raised to that. The spread is that of the methods with dispersion. It isn't the whole error, since tunnelling, other paths, anharmonic motion and the other atoms' entropy are left out. None is given where a barrier is too low for the theory, or from a molecule that the method binds by under 3kT. They haven't been checked against measurements, and aren't rates of growth or etching.", "tables": [{"of": "From the gas over the saddle. It's for a free site and an ideal gas at 1 Torr, and holds while adsorbed molecules mostly desorb again. None is given where they would mostly fill the site.", "rates": [{"celsius": 100, "log10_per_second": {"r²SCAN+rVV10": -0.1, "CCSD(T) on a cluster": 1.6, "HSE06-D3(BJ)": null, "rev-vdW-DF2": 0.3, "RPBE": -15.6, "ωB97M-V on a cluster": 1.5}}, {"celsius": 200, "log10_per_second": {"r²SCAN+rVV10": -0.1, "CCSD(T) on a cluster": 1.2, "HSE06-D3(BJ)": 2.6, "rev-vdW-DF2": 0.2, "RPBE": -12.3, "ωB97M-V on a cluster": 1.1}, "spread_in_decades": 2.7}, {"celsius": 300, "log10_per_second": {"r²SCAN+rVV10": -0.1, "CCSD(T) on a cluster": 1.0, "HSE06-D3(BJ)": 2.2, "rev-vdW-DF2": 0.2, "RPBE": -10.2, "ωB97M-V on a cluster": 1.0}, "spread_in_decades": 2.3}, {"celsius": 400, "log10_per_second": {"r²SCAN+rVV10": 0.0, "CCSD(T) on a cluster": 0.9, "HSE06-D3(BJ)": 1.9, "rev-vdW-DF2": 0.2, "RPBE": -8.6, "ωB97M-V on a cluster": 0.9}, "spread_in_decades": 1.9}]}, {"of": "From the path's start over the saddle. The molecule can desorb instead, so this doesn't rank gases by how readily they react.", "rates": [{"celsius": 100, "log10_per_second": {"r²SCAN+rVV10": 2.9, "CCSD(T) on a cluster": 1.6, "HSE06-D3(BJ)": 2.8, "rev-vdW-DF2": 3.6, "RPBE": null, "ωB97M-V on a cluster": 2.1}, "spread_in_decades": 2.0}, {"celsius": 200, "log10_per_second": {"r²SCAN+rVV10": 4.8, "CCSD(T) on a cluster": 3.8, "HSE06-D3(BJ)": 4.8, "rev-vdW-DF2": 5.4, "RPBE": null, "ωB97M-V on a cluster": 4.2}, "spread_in_decades": 1.6}, {"celsius": 300, "log10_per_second": {"r²SCAN+rVV10": 6.1, "CCSD(T) on a cluster": 5.3, "HSE06-D3(BJ)": 6.1, "rev-vdW-DF2": 6.6, "RPBE": null, "ωB97M-V on a cluster": 5.6}, "spread_in_decades": 1.3}, {"celsius": 400, "log10_per_second": {"r²SCAN+rVV10": 7.0, "CCSD(T) on a cluster": 6.3, "HSE06-D3(BJ)": 7.0, "rev-vdW-DF2": 7.4, "RPBE": null, "ωB97M-V on a cluster": 6.5}, "spread_in_decades": 1.1}]}, {"of": "Backwards from the path's end over the saddle. The molecule can desorb instead, so this doesn't rank gases by how readily they react.", "rates": [{"celsius": 100, "log10_per_second": {"r²SCAN+rVV10": 5.3, "CCSD(T) on a cluster": 2.4, "HSE06-D3(BJ)": 4.1, "rev-vdW-DF2": 6.8, "RPBE": null, "ωB97M-V on a cluster": 1.1}, "spread_in_decades": 5.7}, {"celsius": 200, "log10_per_second": {"r²SCAN+rVV10": 6.8, "CCSD(T) on a cluster": 4.5, "HSE06-D3(BJ)": 5.8, "rev-vdW-DF2": 7.9, "RPBE": null, "ωB97M-V on a cluster": 3.5}, "spread_in_decades": 4.4}, {"celsius": 300, "log10_per_second": {"r²SCAN+rVV10": 7.8, "CCSD(T) on a cluster": 5.9, "HSE06-D3(BJ)": 7.0, "rev-vdW-DF2": 8.7, "RPBE": null, "ωB97M-V on a cluster": 5.0}, "spread_in_decades": 3.7}, {"celsius": 400, "log10_per_second": {"r²SCAN+rVV10": 8.5, "CCSD(T) on a cluster": 6.9, "HSE06-D3(BJ)": 7.8, "rev-vdW-DF2": 9.3, "RPBE": null, "ωB97M-V on a cluster": 6.1}, "spread_in_decades": 3.2}]}]}, "notes": ["A separate search over sites and conformers found no product of this equation alone that lies more than 0.05 eV below this path's."], "states": {"about": "All of these are r²SCAN+rVV10's, unless a key names another method. An atom's number is its place in the cell, and a bonded neighbour is any atom within about 1.3 times the sum of the covalent radii, which at a saddle can be a mere contact. Energies count from the surface before the step, with any arriving gas far away. An imaginary wavenumber is from DFT's curvature along a direction that the optimiser's model gave, so its size is a lower limit. Stiff vibrations are the harmonic ones above 1300 cm⁻¹, of the atoms around the reacting bonds alone. Bader's charges are left out where their basins were doubtful, and on a slab with covalent bonds between like atoms, where their signs can mislead. Löwdin's are on another scale, and are too positive by the electrons that their orbitals miss, as their mean shows. Atoms' moments are Hirshfeld's. A slab's gap and edges are those of the whole thin slab at its k-points, surface states and underside included, so they aren't the material's own. Those points omit Γ, so they can overstate even the slab's gap, and serve only to compare states. Where a molecule has no bound empty level, its LUMO is a state of its box. The dipole is the whole cell's, and is positive where its positive end is on top.", "in_order": [{"state": "the surface before the step", "is": "a minimum", "lengths_Å": {"Si55–H79": 1.49}, "stiff_vibrations_per_cm": [2155, 2161], "bonded_neighbours_Å": {"Si55": "H79 1.49, Si42 2.36, Si47 2.36, Si54 2.41", "H79": "Si55 1.49"}, "loewdin_charges_e": {"Si55": 0.15, "H79": -0.04, "mean of all atoms": 0.04}, "gap_eV": {"r²SCAN+rVV10": 1.69, "HSE06-D3(BJ)": 2.12}, "band_edges_from_the_vacuum_eV": {"r²SCAN+rVV10": {"highest_filled": -5.24, "lowest_empty": -3.56}, "HSE06-D3(BJ)": {"highest_filled": -5.49, "lowest_empty": -3.37}}, "dipole_e_Å": 0.04}, {"state": "the arriving gas", "is": "a molecule of MoCl₅", "lengths_Å": {"Mo81–Cl82": 2.24}, "bonded_neighbours_Å": {"Mo81": "Cl86 2.22, Cl85 2.23, Cl82 2.24, Cl84 2.31, Cl83 2.31", "Cl82": "Mo81 2.24"}, "loewdin_charges_e": {"Mo81": 1.19, "Cl82": -0.16, "mean of all atoms": 0.04}, "moments_muB": {"molecule": 1.0, "Mo81": 0.79}, "homo_lumo_gap_eV": {"r²SCAN+rVV10": 0.49, "HSE06-D3(BJ)": 1.65}}, {"state": "the path's start", "is": "a minimum", "energy_eV": -0.74, "lengths_Å": {"Si55–Cl82": 3.76, "Mo81–H79": 1.95, "Si55–H79": 1.52, "Mo81–Cl82": 2.31}, "stiff_vibrations_per_cm": [2015, 2184], "bonded_neighbours_Å": {"Si55": "H79 1.52, Si47 2.34, Si42 2.34, Si54 2.40", "H79": "Si55 1.52, Mo81 1.95", "Mo81": "H79 1.95, Cl86 2.21, Cl85 2.31, Cl84 2.31, Cl82 2.31, Cl83 2.31", "Cl82": "Mo81 2.31"}, "loewdin_charges_e": {"Si55": 0.26, "H79": -0.16, "Mo81": 1.16, "Cl82": -0.27, "mean of all atoms": 0.04}, "moments_muB": {"cell": 1.01, "Mo81": 0.85}, "gap_eV": {"r²SCAN+rVV10": 0.03, "HSE06-D3(BJ)": 0.46}, "dipole_e_Å": -0.19}, {"state": "the saddle", "is": "a saddle", "energy_eV": -0.05, "lengths_Å": {"Si55–Cl82": 2.42, "Mo81–H79": 1.82, "Si55–H79": 1.7, "Mo81–Cl82": 2.5}, "angles_deg": {"H79–Si55–Cl82": 72, "Mo81–Cl82–Si55": 81, "Si55–H79–Mo81": 130, "Cl82–Mo81–H79": 69}, "imaginary_wavenumber_per_cm": 57, "stiff_vibrations_per_cm": [1496, 2183], "bonded_neighbours_Å": {"Si55": "H79 1.70, Si47 2.36, Si42 2.37, Si54 2.46, Cl82 2.42", "H79": "Si55 1.70, Mo81 1.82", "Mo81": "H79 1.82, Cl85 2.25, Cl86 2.25, Cl83 2.30, Cl84 2.35, Cl82 2.50", "Cl82": "Si55 2.42, Mo81 2.50"}, "loewdin_charges_e": {"Si55": 0.33, "H79": -0.13, "Mo81": 1.12, "Cl82": -0.24, "mean of all atoms": 0.04}, "moments_muB": {"cell": 1.03, "Mo81": 0.98}, "gap_eV": {"r²SCAN+rVV10": 0.03, "HSE06-D3(BJ)": 0.37}, "dipole_e_Å": -0.35}, {"state": "the path's end", "is": "a minimum", "energy_eV": -0.61, "lengths_Å": {"Si55–Cl82": 2.14, "Mo81–H79": 1.66, "Si55–H79": 3.0, "Mo81–Cl82": 2.86}, "stiff_vibrations_per_cm": [2003, 2182], "bonded_neighbours_Å": {"Si55": "Cl82 2.14, Si47 2.35, Si42 2.35, Si54 2.43", "H79": "Mo81 1.66", "Mo81": "H79 1.66, Cl85 2.24, Cl86 2.25, Cl83 2.29, Cl84 2.30, Cl82 2.86", "Cl82": "Si55 2.14, Mo81 2.86"}, "loewdin_charges_e": {"Si55": 0.33, "H79": -0.07, "Mo81": 1.07, "Cl82": -0.19, "mean of all atoms": 0.04}, "moments_muB": {"cell": 1.0, "Mo81": 0.81}, "gap_eV": {"r²SCAN+rVV10": 0.9, "HSE06-D3(BJ)": 1.52}, "dipole_e_Å": -0.44}, {"state": "the surface after the step", "is": "a minimum", "lengths_Å": {"Si55–Cl82": 2.08}, "stiff_vibrations_per_cm": [2164], "bonded_neighbours_Å": {"Si55": "Cl82 2.08, Si47 2.35, Si42 2.35, Si54 2.41", "Cl82": "Si55 2.08"}, "loewdin_charges_e": {"Si55": 0.37, "Cl82": -0.25, "mean of all atoms": 0.04}, "gap_eV": {"r²SCAN+rVV10": 1.67, "HSE06-D3(BJ)": 2.1}, "band_edges_from_the_vacuum_eV": {"r²SCAN+rVV10": {"highest_filled": -5.45, "lowest_empty": -3.78}, "HSE06-D3(BJ)": {"highest_filled": -5.71, "lowest_empty": -3.61}}, "dipole_e_Å": -0.1}, {"state": "the leaving gas", "is": "a molecule of MoHCl₄", "lengths_Å": {"Mo81–H79": 1.66}, "stiff_vibrations_per_cm": [2014], "bonded_neighbours_Å": {"H79": "Mo81 1.66", "Mo81": "H79 1.66, Cl85 2.22, Cl86 2.22, Cl84 2.28, Cl83 2.28"}, "loewdin_charges_e": {"H79": -0.04, "Mo81": 1.1, "mean of all atoms": 0.04}, "moments_muB": {"molecule": 1.0, "Mo81": 0.79}, "homo_lumo_gap_eV": {"r²SCAN+rVV10": 0.92, "HSE06-D3(BJ)": 2.09}}]}, "structures": {"about": "Positions in Å of the reacting groups and the atoms that hold them, with the vacuum along +z. The slab is periodic in its plane, so two bonded atoms may be printed a cell apart. The minima and saddles are r²SCAN+rVV10's.", "the path's start": "Si42 6.83 9.42 13.72; Si47 9.61 12.19 13.72; Si54 10.40 8.63 14.94; Si55 8.71 10.32 14.79; H79 8.31 10.73 16.20; Mo81 7.88 11.12 18.07; Cl82 5.80 10.95 17.09; Cl83 8.07 13.23 17.13; Cl84 7.96 8.82 18.11; Cl85 10.19 11.06 18.13; Cl86 7.32 11.64 20.15", "the saddle": "Si42 6.89 9.40 13.69; Si47 9.59 12.19 13.74; Si54 10.37 8.64 14.95; Si55 8.65 10.40 14.94; H79 9.30 10.80 16.45; Mo81 8.51 10.90 18.09; Cl82 6.89 11.42 16.26; Cl83 9.03 13.14 18.12; Cl84 8.15 8.61 17.70; Cl85 10.57 10.40 18.87; Cl86 6.73 11.06 19.45", "the path's end": "Si42 6.85 9.42 13.71; Si47 9.60 12.17 13.70; Si54 10.38 8.65 14.94; Si55 8.67 10.36 14.87; H79 9.91 9.76 17.53; Mo81 9.24 9.97 19.03; Cl82 7.96 11.11 16.74; Cl83 10.87 11.56 18.81; Cl84 8.41 7.98 18.24; Cl85 10.25 9.00 20.78; Cl86 7.46 11.08 19.84"}, "run_times": ["search for the step's paths with the learned potential PET-MAD and D3(BJ) (86 atoms): 1,881 s on 16 vCPUs (AMD EPYC).", "first guesses at the step's saddles with the learned potential PET-MAD and D3(BJ) (86 atoms): 204 s on 16 vCPUs (AMD EPYC).", "searches for saddles and their ends with a learned potential, and not DFT, 3 runs (86 atoms): 13 to 112 s each on one shared H100.", "turning groups about their bonds, with no energies: 2 s on 4 vCPUs (AMD EPYC).", "relaxations with a learned potential, and not DFT, 2 runs (80 to 86 atoms): 5 to 22 s each on one shared H100.", "checks of the proposed structures with the learned potential PET-MAD and D3(BJ), 2 runs (86 atoms): 22 to 120 s each on 8 vCPUs (AMD EPYC).", "r²SCAN+rVV10 relaxation in our DFT code, with the learned potential PET-MAD choosing the steps, 8 runs (80 to 86 atoms): 26 to 815 s each on 16 vCPUs (AMD EPYC).", "r²SCAN+rVV10 single point in our DFT code, with a search for lower electronic states, 11 runs (80 to 86 atoms): 51 to 454 s each on 16 vCPUs (AMD EPYC).", "r²SCAN+rVV10 relaxation of a molecule in our DFT code, with the learned potential PET-MAD choosing the steps, 2 runs (6 atoms): 71 to 87 s each on 8 vCPUs (AMD EPYC).", "r²SCAN+rVV10 single point of a molecule in our DFT code, with a search for lower electronic states, 2 runs (6 atoms): 30 to 48 s each on 8 vCPUs (AMD EPYC).", "r²SCAN+rVV10 search for saddles and their ends in our DFT code, with the learned potential PET-MAD choosing the steps (86 atoms): 4,533 s on 16 vCPUs (AMD EPYC).", "search for the lowest product with the learned potential PET-MAD and D3(BJ) (86 atoms): 123 s on 16 vCPUs (AMD EPYC).", "rev-vdW-DF2 single point of a molecule in our DFT code, with a search for lower electronic states, 2 runs (6 atoms): 30 to 34 s each on 8 vCPUs (AMD EPYC).", "RPBE single point of a molecule in our DFT code, with a search for lower electronic states, 2 runs (6 atoms): 20 to 22 s each on 8 vCPUs (AMD EPYC).", "HSE06-D3(BJ) single point of a molecule in our DFT code, with a search for lower electronic states, 2 runs (6 atoms): 8 to 13 s each on one H200.", "rev-vdW-DF2 single point in our DFT code, with a search for lower electronic states (80 atoms): 31 s on 16 vCPUs (AMD EPYC).", "RPBE single point in our DFT code, with a search for lower electronic states (80 atoms): 25 s on 16 vCPUs (AMD EPYC).", "HSE06-D3(BJ) single point in our DFT code, with a search for lower electronic states (80 atoms): 15 s on one H200.", "rev-vdW-DF2 single points on 4 structures in our DFT code, with a search for lower electronic states (86 atoms): 332 s on 16 vCPUs (AMD EPYC).", "RPBE single points on 4 structures in our DFT code, with a search for lower electronic states (86 atoms): 362 s on 16 vCPUs (AMD EPYC).", "HSE06-D3(BJ) single points on 4 structures in our DFT code, with a search for lower electronic states (86 atoms): 65 s on one H200.", "r²SCAN+rVV10 force constants by finite differences in our DFT code, 5 runs (80 to 86 atoms): 186 to 2,140 s each on 16 vCPUs (AMD EPYC).", "r²SCAN+rVV10 force constants by finite differences in our DFT code, 2 runs (6 atoms): 329 to 450 s each on 8 vCPUs (AMD EPYC, Intel Xeon).", "single points of a molecule or a capped cluster in HSE06-D3(BJ), ωB97M-V, r²SCAN+rVV10, in a triple-zeta basis, in our DFT code, 7 runs (6 to 20 atoms): 7 to 233 s each on 8 vCPUs (AMD EPYC, Intel Xeon).", "CCSD(T) of a molecule or a capped cluster in a triple-zeta basis, with MP2 in a quadruple-zeta one, in our DFT code, 2 runs (14 atoms): 36 to 56 s each on 8 vCPUs (AMD EPYC).", "CCSD(T) of a molecule or a capped cluster in a triple-zeta basis, with MP2 in a quadruple-zeta one, in our DFT code, 2 runs (6 atoms): 502 to 503 s each on 16 vCPUs (AMD EPYC, Intel Xeon).", "CCSD(T) of a molecule or a capped cluster in a triple-zeta basis, with MP2 in a quadruple-zeta one, in our DFT code, 3 runs (20 atoms): 881 to 4,548 s each on 32 vCPUs (AMD EPYC)."]}